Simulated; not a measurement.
{"formula": "Hf2VPd", "space_group": "P4/mmm", "property": "magnetic moments under pressure", "method": {"name": "r²SCAN, from cells of slightly less and more volume with the shape and atoms relaxed, at 0 K", "program": "dft", "known_error": "In our tests of r²SCAN on three strongly magnetic metals, the net moment's fall with pressure was within 12% of the measured one in two of them, but three times too small in YFe₂, and in 29 crystals whose d ln m/d ln V was 1 or more, another meta-GGA found no magnetic order in half, and typically differed by a factor of two in the rest."}, "notes": ["The values leave out spin–orbit coupling.", "The remaining notes are on the crystal's structure and ground state.", "A non-collinear magnetic order, of which none was calculated, may be lower.", "r²SCAN can give a metal moments that are too large, or that the real one lacks, and can choose the wrong order."], "caution": "The crystal's structure or ground state is in some doubt; see the notes after the results.", "structure": {"cell": {"a": 3.318, "c": 6.542}, "sites": [["Hf", "2g", 0, 0, 0.246], ["V", "1c", 0.5, 0.5, 0], ["Pd", "1d", 0.5, 0.5, 0.5]], "relaxed_in": "r²SCAN", "starting_structure": "a calculated one from the Alexandria database"}, "values": {"log_moment_slope_with_log_volume": 1.68, "hydrostatic_bulk_modulus_GPa": 137}, "ground_state": {"method": "r²SCAN", "program": "dft", "energy_above_hull_meV_per_atom": 12, "magnetic_order": "antiferromagnetic"}, "notes_on_the_results": {"notes": ["With 2% less and more volume (steps of 0.02 in ln V), and the shape and atoms relaxed, in the same magnetic order, the pressure changes by +2.86 and −2.64 GPa, which is a bulk modulus of 137 GPa. Each 1% of volume changes a by 0.37% and c by 0.25%.", "The integral of the spin density's size, which is 0.62 μB per atom, changes by −3.44% when squeezed and by +3.28% when stretched, so d ln m/d ln V is 1.68.", "The remaining notes are on the crystal's structure and ground state.", "In its magnetic order, a distortion strains the crystal by up to 0.3% and shifts atoms by up to 0.04 Å, which is averaged out in the structure that is given."]}, "run_times": {"this_property": ["r²SCAN relaxation in a fixed cell, 8 runs (16 atoms, 324 k-points, spin-polarised): from 60 s (3 steps) to 3.7 min (4 steps) on 16 vCPUs (Intel Xeon), summing to 21 min."]}}